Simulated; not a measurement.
{"formula": "Nb4MoRu3", "space_group": "Pmmm", "property": "magnetic moments under pressure", "method": {"name": "r²SCAN, from cells of slightly less and more volume with the shape and atoms relaxed, at 0 K", "program": "dft", "known_error": "In our tests of r²SCAN on three strongly magnetic metals, the net moment's fall with pressure was within 12% of the measured one in two of them, but three times too small in YFe₂, and in 29 crystals whose d ln m/d ln V was 1 or more, another meta-GGA found no magnetic order in half, and typically differed by a factor of two in the rest."}, "caution": "The crystal's structure or ground state is in some doubt; see the notes after the results.", "values": {"log_moment_slope_with_log_volume": null, "hydrostatic_bulk_modulus_GPa": 242}, "structure": {"cell": {"a": 3.209, "b": 4.469, "c": 8.919}, "sites": [["Nb", "1a", 0, 0, 0], ["Nb", "1c", 0, 0, 0.5], ["Nb", "2r", 0, 0.5, 0.246], ["Mo", "1f", 0.5, 0.5, 0], ["Ru", "1h", 0.5, 0.5, 0.5], ["Ru", "2s", 0.5, 0, 0.2574]], "relaxed_in": "r²SCAN", "starting_structure": "a calculated one from the Alexandria database"}, "ground_state": {"method": "r²SCAN", "program": "dft", "energy_above_hull_meV_per_atom": 37, "magnetic_order": "ferromagnetic", "kind_of_order_is_decided_in_this_method": false}, "notes_on_the_results": {"notes": ["With 2% less and more volume (steps of 0.02 in ln V), and the shape and atoms relaxed, in the same magnetic order, the pressure changes by +5.05 and −4.64 GPa, which is a bulk modulus of 242 GPa. Each 1% of volume changes a by 0.37%, b by 0.32% and c by 0.32%.", "The moments are too weak for a slope, at 0.043 μB per atom. From the squeezed cell to the stretched one, the integral of the spin density's size is 0.034, 0.043 and 0.054 μB per atom.", "The remaining notes are on the crystal's structure and ground state.", "The magnetic order is undecided, since the lowest states are too close to rank with confidence. DFT often gives a metal weak moments that the real one lacks, so this one's may not be real."]}, "run_times": {"this_property": ["r²SCAN relaxation in a fixed cell, 8 runs (8 atoms, 704 k-points, spin-polarised): from 25 s (1 step) to 82 s (4 steps) on 16 vCPUs (Intel Xeon), summing to 6.1 min."]}}